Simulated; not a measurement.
{"title": "ClF₃ breaking its Cl–F bond, on bare Pt(111)", "sort": "an etchant's dissociation", "process": "chemical etching, by neutral molecules or atoms in a vacuum, with no ions, light or solvent", "equation": "the surface + ClF₃(g) → ClF (on 1 Pt) + 2 F (each on 1 Pt)", "notation": "A star marks an atom that is bound to the rest of the solid, a dot a dangling bond, and (g) one molecule or atom in the gas.", "surface": "bare Pt(111).", "molecules": ["ClF₃, chlorine trifluoride"], "series": [{"series": "A molecule breaks one of its bonds on a bare surface (the surface: bare Pt(111))", "what_changes": "the etchant", "here": "ClF₃"}, {"series": "A molecule breaks one of its bonds on a bare surface (the etchant: ClF₃)", "what_changes": "the surface and its site", "here": "bare Pt(111)"}], "method": {"slab": "The slab was cut from the bulk crystal, with 4 atomic layers. The lowest 2 are held at the bulk's places. For this record DFT relaxed all but the 32 held atoms of the slab's 64 (Pt₆₄), in a periodic cell of 11.10 by 11.10 Å at 120° (1.07 nm²) that is 25 Å high.", "dft": "Plane-wave PAW DFT, with a cutoff of 570 eV (around which the plane waves fade out), a 3×3 mesh of k-points centred on Γ, Gaussian smearing of 0.2 eV and a dipole correction. Each gas is one molecule in a box, at the same cutoff. Structures were converged on r²SCAN+rVV10's own forces, to 0.03 eV/Å unless a doubt says otherwise, by our optimiser, in which a learned potential only chooses the next point. Each energy is then a single point with a search for lower electronic states, magnetic ones included. The values in rev-vdW-DF2 and RPBE are such single points on r²SCAN+rVV10's structures, and not those methods' own minima or saddles. RPBE has no dispersion term, so can put a state that dispersion binds, as it does a large adsorbed molecule, far too high.", "search": "Paths were searched with the potential PET-MAD (PET-MAD-S 1.6, learned from r²SCAN without spin), with D3(BJ) added. From 4 choices of reacting atoms it relaxed 80 poses with the bonds half made, tried to climb from 16 of them to saddles, and drove the bonds from 10 other starts, and found 10 paths, repeats included. The choices were of these sorts: with only F drawn to Pt; with F drawn to Pt and Cl to Pt. One of the lowest paths was then tried in DFT. A lower path, or another reaction altogether, may exist. Any barrier between the gas and the path's start wasn't searched for in DFT. Beside those counts, a second search from 36 new starts, with another learned potential, offered DFT no further path. The lowest product was sought from poses of the whole gas, and then by 779 relaxations in another learned potential, with the fragments set down at random sites or as in like cases' products. DFT relaxed 7 of the forms that those searches gave, and 3 more, built by rule from this or like cases' products. The times that are listed leave out those searches' runs on the potentials.", "zero_point_terms": "They are harmonic, from the vibrations of 5 atoms at and around the reacting bonds, with all the others held."}, "known_errors": ["This sort of step hasn't been checked against measurements. Where 17 saddles from the same search were set against experiments, mostly for small molecules on silicon and metals, r²SCAN+rVV10's energy from the gas was off by 0.38 eV on average (70% of their mean size), and too low in 16. In a related check of 14 measured bonds of H, O, Cl and I atoms to metals, r²SCAN+rVV10 overbound by a mean 12% (28% in the four with a halogen), where RPBE erred by 5%.", "In a random 44 steps with a whole barrier, a harder search from another seed moved that by a mean 0.04 eV (3%), and lowered no highest saddle by over 0.05 eV, but in two it found only a barrier 0.3 or 0.5 eV (5 or 48%) higher. Of eight with a partial or stray path, it lowered one by 1.05 eV (75% of those barriers' mean). Of 11 with no barrier, it gave a saddle in one. ", "Energies are electronic ones, extrapolated to no smearing, with no zero-point, thermal or entropy terms and no spin–orbit coupling. They hold for this slab and coverage, and the slab's size wasn't varied for this case."], "doubts": ["Some of these results are doubtful; see the notes after them."], "reacting_bonds": {"mechanism_searched": "One Cl–F bond parts. The halves were drawn towards open atoms of the surface, but are free to end anywhere, or to part further.", "site_and_mechanism": "with only F drawn to Pt", "bonds_to_break": ["F67–Cl65"], "pairs_that_the_search_drew_together": ["Pt49–F67"]}, "outcome": "No barrier was found along this path. DFT followed it downhill to the reacted state. It starts 0.22 eV below the reactants apart, with the gas's nearest atom 3.4 Å from one of the surface's. DFT also met a lower product, in which more of the gas's bonds have parted, for a reaction energy of -5.59 eV in r²SCAN+rVV10. The lowest product found with just one bond parted gives -1.63 eV in r²SCAN+rVV10, but has a bent ClF₂, and a straight one parted further as DFT relaxed it.", "values": [{"quantity": "barrier from the path's start to its end", "definition": "No saddle was found, in r²SCAN+rVV10. The other methods didn't test that.", "eV": {"r²SCAN+rVV10": 0.0}}, {"quantity": "reaction energy", "definition": "The energy of the path's end less that of the reactants apart. It's negative where the step releases energy. The product is the minimum in which this path ends, and may not be the lowest.", "eV": {"r²SCAN+rVV10": -3.47, "rev-vdW-DF2": -2.91, "RPBE": -1.96}, "agreement": "The slab's 2 methods with dispersion agree on the sign, and span 0.56 eV, or 16% of r²SCAN+rVV10's value. RPBE, without dispersion, has the same sign as r²SCAN+rVV10.", "zero_point_term_to_add_eV": {"r²SCAN+rVV10": -0.01}}], "notes": ["A separate search over sites and conformers found no product of this equation alone that lies more than 0.05 eV below this path's."], "states": {"about": "All of these are r²SCAN+rVV10's, unless a key names another method. An atom's number is its place in the cell, and a bonded neighbour is any atom within about 1.3 times the sum of the covalent radii, which at a saddle can be a mere contact. Energies count from the surface before the step, with any arriving gas far away. Where a molecule has no bound empty level, its LUMO is a state of its box. A d band's centre is taken from 10 eV below the Fermi level to 5 eV above. The dipole is the whole cell's, and is positive where its positive end is on top.", "in_order": [{"state": "the surface before the step", "is": "a minimum", "bonded_neighbours_Å": {"Pt49": "9 Pt at 2.78 to 2.79"}, "bader_charges_e": {"Pt49": -0.05}, "work_function_eV": 5.82, "d_band_centres_from_the_fermi_level_eV": {"Pt49": -2.43}, "dipole_e_Å": 0.0}, {"state": "the arriving gas", "is": "a molecule of ClF₃", "lengths_Å": {"F67–Cl65": 1.61}, "bonded_neighbours_Å": {"Cl65": "F67 1.61, F66 1.71, F68 1.71", "F67": "Cl65 1.61"}, "bader_charges_e": {"Cl65": 1.31, "F67": -0.37}, "homo_lumo_gap_eV": {"r²SCAN+rVV10": 3.45}}, {"state": "the path's start", "is": "no minimum, but the point from which DFT's free relaxation began, as the potential's search placed it", "energy_eV": -0.22, "lengths_Å": {"F67–Cl65": 1.63, "Pt49–F67": 3.35}}, {"state": "the path's end", "is": "a minimum", "energy_eV": -3.47, "lengths_Å": {"F67–Cl65": 3.02, "Pt49–F67": 1.95}, "bonded_neighbours_Å": {"Pt49": "F67 1.95, 9 Pt at 2.75 to 2.90", "Cl65": "F68 1.70, Pt50 2.33", "F67": "Pt49 1.95"}, "bader_charges_e": {"Pt49": 0.33, "Cl65": 0.47, "F67": -0.56, "sum over the atoms from the gas": -1.07}, "work_function_eV": 6.32, "dipole_e_Å": -0.29, "other_bonds_since_the_reactants": "Pt50–Cl65 and Pt54–F66 formed, and Cl65–F66 parted"}]}, "structures": {"about": "Positions in Å of the reacting groups and the atoms that hold them, with the vacuum along +z. The minima and saddles are r²SCAN+rVV10's. The slab is periodic in its plane, so two bonded atoms may be printed a cell apart.", "the path's start": "Pt49 0.00 6.41 12.81; Pt50 -1.39 8.81 12.80; Pt54 1.39 8.81 12.80; Cl65 -0.54 7.75 17.45; F66 0.40 8.98 16.69; F67 -0.31 6.85 16.12; F68 -1.45 6.46 18.10", "the path's end": "Pt49 0.01 6.34 12.82; Pt50 -1.39 8.84 12.86; Pt54 1.44 8.86 12.83; Cl65 -1.13 8.93 15.18; F66 1.03 8.89 14.81; F67 0.03 6.18 14.76; F68 -2.77 9.01 15.66"}, "notes_on_the_results": {"doubts": ["By the path's end, Cl65–F66 parted too. The search didn't ask for that, and the energies include it.", "The program warned of the electronic state or energy of the surface before the step (unconfirmed nonmagnetic state).", "The program warned of the electronic state or energy of the path's start (unconfirmed nonmagnetic state).", "The program warned of the electronic state or energy of the path's end (unconfirmed nonmagnetic state)."]}, "run_times": ["search for the step's paths with the learned potential PET-MAD and D3(BJ) (68 atoms): 674 s on 16 vCPUs (AMD EPYC).", "starts for a second search with the learned potential PET-MAD and D3(BJ) (68 atoms): 170 s on 8 vCPUs (Intel Xeon).", "searches for saddles and their ends with a learned potential, and not DFT (68 atoms): 87 s on one shared H100.", "r²SCAN+rVV10 relaxation, with the learned potential PET-MAD choosing the steps, 11 runs (64 to 68 atoms): 194 to 1,458 s each on 16 vCPUs (AMD EPYC 9755, Intel Xeon, Intel Xeon 6975P-C).", "r²SCAN+rVV10 single point, with a search for lower electronic states, 13 runs (64 to 68 atoms): 2,401 to 5,615 s each on 16 vCPUs (AMD EPYC, AMD EPYC 9755, Intel Xeon, Intel Xeon 6975P-C).", "r²SCAN+rVV10 relaxation of a molecule in the DFT code, with the learned potential PET-MAD choosing the steps (4 atoms): 16 s on 8 vCPUs (AMD EPYC).", "r²SCAN+rVV10 single point of a molecule in the DFT code, with a search for lower electronic states (4 atoms): 16 s on 8 vCPUs (AMD EPYC).", "r²SCAN+rVV10 search for saddles and their ends in the DFT code, with the learned potential PET-MAD choosing the steps (68 atoms): 1,577 s on 16 vCPUs (Intel Xeon 6975P-C).", "rev-vdW-DF2 single point of a molecule in the DFT code, with a search for lower electronic states (4 atoms): 15 s on 8 vCPUs (AMD EPYC).", "RPBE single point of a molecule in the DFT code, with a search for lower electronic states (4 atoms): 6 s on 8 vCPUs (AMD EPYC).", "rev-vdW-DF2 single point, with a search for lower electronic states, 2 runs (64 to 68 atoms): 917 to 1,240 s each on 16 vCPUs (AMD EPYC, Intel Xeon).", "RPBE single point, with a search for lower electronic states, 2 runs (64 to 68 atoms): 556 to 1,162 s each on 16 vCPUs (AMD EPYC, Intel Xeon).", "r²SCAN+rVV10 force constants by finite differences in the DFT code, 2 runs (64 to 68 atoms): 307 to 1,674 s each on 16 vCPUs (Intel Xeon, Intel Xeon 6975P-C).", "r²SCAN+rVV10 force constants by finite differences in the DFT code (4 atoms): 137 s on 8 vCPUs (Intel Xeon)."]}